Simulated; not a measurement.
{"formula": "C18H20", "space_group": "P-1", "property": "Bader charges", "method": {"name": "r²SCAN+rVV10, with Bader's analysis of the density", "program": "our DFT code", "known_error": "In our tests on over 100 crystals, our DFT code's and VASP's mean charges of an element differed by 0.01 e in the median, and by about 0.3 e at most, in perchlorates, where our DFT code's match a calculation with all the electrons."}, "notes": ["Sites are numbered by element in the order of the structure's list, and are given only where an element's atoms differ by 0.05 e or more.", "A Bader charge is not an oxidation state: in a salt it's usually smaller, and in an alloy it also counts how the atoms share the space.", "Our own script averages the atoms' charges, and gives any maximum of the density on a bond between two like atoms of a non-metal or metalloid to those atoms.", "The remaining notes are on the crystal's structure and ground state.", "In a crystal of molecules, the gap in r²SCAN+rVV10 was typically 35 to 45% narrower than by G₀W₀ in our tests."], "structure": {"cell": {"a": 7.933, "b": 8.192, "c": 10.919, "alpha": 68.83, "beta": 78.11, "gamma": 80.52}, "sites": [["C", "2i", 0.0122, 0.2739, 0.1173], ["C", "2i", 0.0174, 0.6645, 0.3423], ["C", "2i", 0.0402, 0.9749, 0.2565], ["C", "2i", 0.0965, 0.1989, 0.3463], ["C", "2i", 0.1152, 0.9968, 0.792], ["C", "2i", 0.1063, 0.8059, 0.3253], ["C", "2i", 0.1191, 0.1447, 0.2229], ["C", "2i", 0.1366, 0.3083, 0.7078], ["C", "2i", 0.1636, 0.8026, 0.8612], ["C", "2i", 0.2044, 0.1383, 0.7746], ["C", "2i", 0.2201, 0.7702, 0.9948], ["C", "2i", 0.3044, 0.7236, 0.7739], ["C", "2i", 0.3118, 0.1299, 0.1664], ["C", "2i", 0.3583, 0.8158, 0.6397], ["C", "2i", 0.3807, 0.5519, 0.8274], ["C", "2i", 0.4429, 0.4313, 0.3842], ["C", "2i", 0.4825, 0.7392, 0.5612], ["C", "2i", 0.5061, 0.4754, 0.7496], ["H", "2i", 0.006, 0.5928, 0.8789], ["H", "2i", 0.0397, 0.7759, 0.6151], ["H", "2i", 0.0806, 0.2794, 0.0181], ["H", "2i", 0.0689, 0.5318, 0.3936], ["H", "2i", 0.1241, 0.8362, 0.053], ["H", "2i", 0.1603, 0.3177, 0.3215], ["H", "2i", 0.1556, 0.0956, 0.4258], ["H", "2i", 0.2035, 0.4199, 0.6954], ["H", "2i", 0.2265, 0.7841, 0.3645], ["H", "2i", 0.2328, 0.6304, 0.0536], ["H", "2i", 0.3247, 0.1176, 0.8134], ["H", "2i", 0.302, 0.9493, 0.5956], ["H", "2i", 0.334, 0.0877, 0.0796], ["H", "2i", 0.345, 0.8201, 0.9799], ["H", "2i", 0.3415, 0.4758, 0.931], ["H", "2i", 0.3638, 0.2565, 0.1375], ["H", "2i", 0.3858, 0.0358, 0.241], ["H", "2i", 0.3466, 0.4902, 0.446], ["H", "2i", 0.4358, 0.6575, 0.2062], ["H", "2i", 0.4778, 0.1868, 0.543]], "relaxed_in": "r²SCAN+rVV10", "starting_structure": "a measured one from the Crystallography Open Database"}, "values": {"mean_charges_e": {"C": -0.03, "H": 0.02}, "charges_of_unlike_sites_e": {"C1": -0.01, "C2": -0.04, "C3": -0.04, "C4": -0.02, "C5": -0.04, "C6": -0.05, "C7": 0.09, "C8": -0.05, "C9": 0.08, "C10": -0.06, "C11": -0.02, "C12": -0.03, "C13": -0.02, "C14": -0.05, "C15": -0.06, "C16": -0.04, "C17": -0.05, "C18": -0.05, "H1": 0.01, "H2": 0.01, "H3": 0.01, "H4": 0.05, "H5": 0.03, "H6": 0.01, "H7": 0.0, "H8": 0.06, "H9": 0.03, "H10": 0.01, "H11": 0.03, "H12": 0.05, "H13": 0.0, "H14": 0.0, "H15": 0.04, "H16": 0.01, "H17": 0.0, "H18": 0.05, "H19": 0.04, "H20": 0.04}, "mean_basin_volumes_Å3": {"C": 10.1, "H": 7.0}}, "ground_state": {"method": "r²SCAN+rVV10", "program": "our DFT code", "energy_above_hull_meV_per_atom": 107, "magnetic_order": "none"}, "notes_on_the_results": {"notes": ["The remaining notes are on the crystal's structure and ground state.", "Its volume ends 8% smaller than in the measured structure from which it began. The calculation leaves out thermal and zero-point expansion."]}, "run_times": {"this_property": ["Our DFT code, r²SCAN+rVV10 single point with Bader charges (76 atoms, 72 k-points): 48 s on 16 vCPUs (Intel Xeon)."]}}